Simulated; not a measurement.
{"formula": "BaGeF6", "space_group": "Fm-3m", "property": "spin–orbit splittings at the band edges", "method": {"name": "r²SCAN with spin–orbit coupling", "program": "dft", "known_error": "In our tests on 11 semiconductors with no atom heavier than tellurium, r²SCAN's split-off energies were typically 5% under the measured ones (in Carrier and Wei, arXiv:cond-mat/0403409), while its gaps are usually too narrow, and its spin splittings have had only one test against measurement (Sakano et al., arXiv:1205.3005)."}, "notes": ["The bands, and so the gap, were made self-consistent with spin–orbit coupling, with no atom moved.", "The crystal has an inversion, which with time reversal keeps every level twofold, so no band's spins are split.", "The remaining notes are on the crystal's structure and ground state.", "The gap of a halide in r²SCAN is typically 25 to 35% too narrow, by our tests."], "structure": {"cell": {"a": 8.776}, "sites": [["Ba", "4a", 0, 0, 0], ["Ge", "4b", 0.5, 0.5, 0.5], ["F", "24e", 0.2948, 0, 0]], "relaxed_in": "r²SCAN", "starting_structure": "a calculated one from the Alexandria database"}, "values": {"r²SCAN_gap_without_the_coupling_eV": 7.33, "r²SCAN_gap_with_the_coupling_eV": 7.32, "valence_top_at": "Γ", "conduction_bottom_at": "Γ", "valence_split_off_energy_eV": 0.033, "valence_spin_splitting_meV": 0, "valence_spin_splitting_coefficient_α_eV_Å": 0, "conduction_spin_splitting_meV": 0, "conduction_spin_splitting_coefficient_α_eV_Å": 0}, "ground_state": {"method": "r²SCAN", "program": "dft", "energy_above_hull_meV_per_atom": 81, "magnetic_order": "none"}, "notes_on_the_results": {"notes": ["Without the coupling, the valence edge at Γ is a threefold level. With it, the edge there is fourfold, counting spins, and a twofold level lies 33 meV lower, which is the split-off energy.", "Without the coupling, the conduction edge isn't a threefold level that lies clear of the other bands, so it gets no split-off energy.", "The remaining notes are on the crystal's structure and ground state.", "The crystal lies 81 meV per atom above another structure of this formula, a measured one (COD 1010206) in space group R-3m."]}, "run_times": {"this_property": ["r²SCAN+SOC single point with band energies (8 atoms, 4×4×4 k-mesh, with a search for the band edges over many further k-points): 5 s on 16 vCPUs (AMD EPYC)."]}}